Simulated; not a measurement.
{"formula": "FeNi2Al4", "space_group": "R-3m", "property": "magnetic ordering temperature, exchange couplings and magnons", "method": {"name": "r²SCAN linear response, with a classical Monte Carlo", "program": "The DFT code and UppASD 6.0.2"}, "notes": ["The spins are turned slightly, with all the electrons free to relax, and the energy is mapped on E = −Σ J e·e over pairs of unit vectors, so a positive J favours parallel spins.", "The response is on a k-mesh of 540 points, with 152 empty bands and a smearing of 0.1 eV.", "The model leaves out anisotropy, which can hold a collinear order against a small gain.", "The Curie–Weiss temperature is much rougher than an ordering temperature, and can have the wrong sign where couplings compete.", "A coupling's neighbours are the number of such pairs that an atom of its first site has, on average.", "The remaining notes are on the crystal's structure and ground state.", "r²SCAN puts the magnetic metals Cr, Fe and Co too low in energy beside many of their compounds, so one that has been made can seem unstable, most of all where that element is among its competing phases.", "A non-collinear magnetic order, of which none was calculated, may be lower.", "r²SCAN can give a metal moments that are too large, or that the real one lacks, and can choose the wrong order."], "caution": "Some of these results are doubtful; see the notes after them.", "structure": {"cell": {"a": 4.038, "c": 19.517}, "sites": [["Fe", "3a", 0, 0, 0], ["Ni", "6c", 0, 0, 0.2537], ["Al", "6c", 0, 0, 0.129], ["Al", "6c", 0, 0, 0.3803]], "relaxed_in": "r²SCAN", "starting_structure": "a calculated one from the Alexandria database"}, "values": {"neel_temperature_K": null, "mean_field_temperature_K": null, "curie_weiss_temperature_K": -197, "model_keeps_the_order": false, "magnon_bandwidth_meV": null, "mean_spins_with_what_they_induce_μB": {"Fe": 1.54}, "chief_couplings": [{"pair": "Fe–Fe", "distance_Å": 4.04, "neighbours": 4, "spins": "opposed", "J_meV": -20.0}, {"pair": "Fe–Fe", "distance_Å": 4.04, "neighbours": 2, "spins": "parallel", "J_meV": 18.4}, {"pair": "Fe–Fe", "distance_Å": 6.91, "neighbours": 2, "spins": "parallel", "J_meV": 8.3}, {"pair": "Fe–Fe", "distance_Å": 6.91, "neighbours": 4, "spins": "opposed", "J_meV": -1.3}, {"pair": "Fe–Fe", "distance_Å": 6.99, "neighbours": 2, "spins": "parallel", "J_meV": 3.6}, {"pair": "Fe–Fe", "distance_Å": 6.99, "neighbours": 4, "spins": "opposed", "J_meV": -1.4}, {"pair": "Fe–Fe", "distance_Å": 8.0, "neighbours": 2, "spins": "parallel", "J_meV": -3.2}, {"pair": "Fe–Fe", "distance_Å": 8.0, "neighbours": 4, "spins": "parallel", "J_meV": -0.8}, {"pair": "Fe–Fe", "distance_Å": 8.97, "neighbours": 4, "spins": "parallel", "J_meV": -1.6}, {"pair": "Fe–Fe", "distance_Å": 8.97, "neighbours": 4, "spins": "opposed", "J_meV": -1.1}, {"pair": "Fe–Fe", "distance_Å": 8.97, "neighbours": 4, "spins": "opposed", "J_meV": -0.4}]}, "ground_state": {"method": "r²SCAN", "program": "dft", "energy_above_hull_meV_per_atom": 19, "magnetic_order": "antiferromagnetic"}, "notes_on_the_results": {"notes": ["With all its spins parallel, the crystal lies 59 meV per spin above this order in r²SCAN, which is far more than in the model. So its spins don't follow the model, and none of these values can be relied on.", "In this calculation it is a metal.", "All of one atom's couplings add up to: Fe +145 meV. In such a sum each counts as positive where it favours this order. The model fades them out between 7 and 14 Å, and each sum is of the faded ones, though the chief couplings are given whole. Pairs that the crystal's symmetry relates have different couplings in this order, which no Heisenberg model on a rigid lattice would give. One cause may be that the order strains the cell, so that the pairs' lengths differ from those listed by up to 0.12 Å. The couplings are therefore averaged for all but the magnons, and then add up to: Fe +6.67 meV. In the model, parallel spins lie 29 meV per spin above this order, with the structure held.", "Cooled in UppASD, the model ends in a spiral or canted state, 9.6 meV per spin below this order. That gain is 74.3% of the cooled state's energy. In that state the Fe–Fe pairs at 4.04 Å that are parallel in this order have a mean cosine of −0.94, and the Fe–Fe pairs at 4.04 Å that are opposed in this order have a mean cosine of −0.17.", "In a classical Monte Carlo (UppASD) the cooled state orders at 37 K, against 100 K in mean field. Since that state isn't the collinear order that was calculated, neither of its temperatures is given as a value. Couplings from small turns may not hold so far from the calculated order, so they suggest only that turning some spins would lower it.", "The remaining notes are on the crystal's structure and ground state.", "In its magnetic order, a distortion strains the crystal by up to 1.7% and shifts atoms by up to 0.06 Å, which is averaged out in the structure that is given."]}, "run_times": {"this_property": ["r²SCAN single point (14 atoms, 80 k-points, spin-polarised, light settings): 13 s on 4 vCPUs (AMD EPYC).", "r²SCAN single point with exchange couplings (14 atoms, 540 k-points, spin-polarised): 42 min on 16 vCPUs (AMD EPYC).", "UppASD, classical Heisenberg Monte Carlo temperature scan with the model's ground state and spin waves (2 spins and 120 couplings per cell, supercells of some thousands of spins): 38 s on 16 vCPUs (AMD EPYC).", "Together these used 11 vCPU-hours."]}}